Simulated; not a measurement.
{"series": "dissociative adsorption, as the site changes (reaction: Ge₂H₆(g) → GeH₃* + GeH₃*; crystal: Si; face: (001)-2×1; cover of the other sites: H; site's atoms: Ge and Ge)", "what_changes": "the site", "about": "These values are gathered from the members' own records, and the series may have further members that aren't given here. A pair of members is compared in the methods that have both. The methods disagree on it if two put it in opposite orders, each by more than any stated margin, and it's otherwise too close to tell if one is within that margin. Signs are counted likewise. A percentage is null where the mean size is within the margin. Agreement between methods doesn't show that they're right.", "quantities": [{"quantity": "the barrier from the lowest earlier minimum on the surface to the saddle, in eV", "methods_and_checks": ["Plane-wave PAW DFT on slabs in the DFT code, with no zero-point terms. A learned potential proposed the structures, r²SCAN+rVV10 converged them, and any other method is a single point on those. This sort of step missed our check against measurements. Against 3 measured activation energies of hydrides' and HCl's sticking on Si(001) and Ge(001), with zero-point terms added and the lowest of our mechanisms for each, r²SCAN+rVV10 was off by 0.33 eV on average (98% of their mean size), and too low in each. On the same structures the error was 0.26 eV (77%) in HSE06-D3(BJ), 0.21 eV (62%) in rev-vdW-DF2, 0.19 eV (57%) in RPBE. An apparent activation energy of sticking is only a rough measure of the saddle's energy from the gas. RPBE has no dispersion term, so can put a state that dispersion binds, as it does a large adsorbed molecule, far too high. The methods' agreement is therefore also counted without it."], "members": [{"member": "at neighbouring atoms of two dimers in one row (bare Ge and bare Ge)", "r²SCAN+rVV10": 0.52, "HSE06-D3(BJ)": 0.58, "rev-vdW-DF2": 0.55, "RPBE": 0.65}, {"member": "at the two atoms of one dimer (bare Ge and bare Ge)", "r²SCAN+rVV10": 0.55, "HSE06-D3(BJ)": 0.45, "rev-vdW-DF2": 0.54, "RPBE": 0.86, "ωB97M-V": 0.55}], "agreement": {"margin": 0.03, "all methods but RPBE": {"on_each_member's_sign": {"agree": 2, "disagree": 0}, "on_each_pair's_order": {"agree": 0, "disagree": 0, "too_close_to_tell": 1}}, "all methods": {"on_each_member's_sign": {"agree": 2, "disagree": 0}, "on_each_pair's_order": {"agree": 0, "disagree": 1}}, "HSE06-D3(BJ) against r²SCAN+rVV10": {"on_each_member's_sign": {"agree": 2, "disagree": 0}, "on_each_pair's_order": {"agree": 0, "disagree": 0, "too_close_to_tell": 1}, "mean_difference": -0.02, "mean_absolute_difference_as_percent_of_the_mean_size": 15.0, "mean_absolute_difference_in_changes_between_members_as_percent_of_their_mean_size": 533.3}, "rev-vdW-DF2 against r²SCAN+rVV10": {"on_each_member's_sign": {"agree": 2, "disagree": 0}, "on_each_pair's_order": {"agree": 0, "disagree": 0, "too_close_to_tell": 1}, "mean_difference": 0.01, "mean_absolute_difference_as_percent_of_the_mean_size": 3.7, "mean_absolute_difference_in_changes_between_members_as_percent_of_their_mean_size": 133.3}, "RPBE against r²SCAN+rVV10": {"on_each_member's_sign": {"agree": 2, "disagree": 0}, "on_each_pair's_order": {"agree": 0, "disagree": 0, "too_close_to_tell": 1}, "mean_difference": 0.22, "mean_absolute_difference_as_percent_of_the_mean_size": 41.1, "mean_absolute_difference_in_changes_between_members_as_percent_of_their_mean_size": 600.0}}}, {"quantity": "the largest rise on the whole way from the reactants to the products, any desorption included, in eV", "methods_and_checks": ["Plane-wave PAW DFT on slabs in the DFT code, with no zero-point terms. A learned potential proposed the structures, r²SCAN+rVV10 converged them, and any other method is a single point on those. This sort of step missed our check against measurements. Against 3 measured activation energies of hydrides' and HCl's sticking on Si(001) and Ge(001), with zero-point terms added and the lowest of our mechanisms for each, r²SCAN+rVV10 was off by 0.33 eV on average (98% of their mean size), and too low in each. On the same structures the error was 0.26 eV (77%) in HSE06-D3(BJ), 0.21 eV (62%) in rev-vdW-DF2, 0.19 eV (57%) in RPBE. An apparent activation energy of sticking is only a rough measure of the saddle's energy from the gas. RPBE has no dispersion term, so can put a state that dispersion binds, as it does a large adsorbed molecule, far too high. The methods' agreement is therefore also counted without it."], "members": [{"member": "at neighbouring atoms of two dimers in one row (bare Ge and bare Ge)", "r²SCAN+rVV10": 0.52, "HSE06-D3(BJ)": 0.58, "rev-vdW-DF2": 0.55, "RPBE": 0.78}, {"member": "at the two atoms of one dimer (bare Ge and bare Ge)", "r²SCAN+rVV10": 0.55, "HSE06-D3(BJ)": 0.45, "rev-vdW-DF2": 0.54, "RPBE": 1.0, "ωB97M-V": 0.55}], "agreement": {"margin": 0.03, "all methods but RPBE": {"on_each_member's_sign": {"agree": 2, "disagree": 0}, "on_each_pair's_order": {"agree": 0, "disagree": 0, "too_close_to_tell": 1}}, "all methods": {"on_each_member's_sign": {"agree": 2, "disagree": 0}, "on_each_pair's_order": {"agree": 0, "disagree": 1}}, "HSE06-D3(BJ) against r²SCAN+rVV10": {"on_each_member's_sign": {"agree": 2, "disagree": 0}, "on_each_pair's_order": {"agree": 0, "disagree": 0, "too_close_to_tell": 1}, "mean_difference": -0.02, "mean_absolute_difference_as_percent_of_the_mean_size": 15.0, "mean_absolute_difference_in_changes_between_members_as_percent_of_their_mean_size": 533.3}, "rev-vdW-DF2 against r²SCAN+rVV10": {"on_each_member's_sign": {"agree": 2, "disagree": 0}, "on_each_pair's_order": {"agree": 0, "disagree": 0, "too_close_to_tell": 1}, "mean_difference": 0.01, "mean_absolute_difference_as_percent_of_the_mean_size": 3.7, "mean_absolute_difference_in_changes_between_members_as_percent_of_their_mean_size": 133.3}, "RPBE against r²SCAN+rVV10": {"on_each_member's_sign": {"agree": 2, "disagree": 0}, "on_each_pair's_order": {"agree": 0, "disagree": 0, "too_close_to_tell": 1}, "mean_difference": 0.355, "mean_absolute_difference_as_percent_of_the_mean_size": 66.4, "mean_absolute_difference_in_changes_between_members_as_percent_of_their_mean_size": 633.3}}}, {"quantity": "the saddle's energy from the gas, in eV", "methods_and_checks": ["Plane-wave PAW DFT on slabs in the DFT code, with no zero-point terms. A learned potential proposed the structures, r²SCAN+rVV10 converged them, and any other method is a single point on those. This sort of step missed our check against measurements. Against 3 measured activation energies of hydrides' and HCl's sticking on Si(001) and Ge(001), with zero-point terms added and the lowest of our mechanisms for each, r²SCAN+rVV10 was off by 0.33 eV on average (98% of their mean size), and too low in each. On the same structures the error was 0.26 eV (77%) in HSE06-D3(BJ), 0.21 eV (62%) in rev-vdW-DF2, 0.19 eV (57%) in RPBE. An apparent activation energy of sticking is only a rough measure of the saddle's energy from the gas. RPBE has no dispersion term, so can put a state that dispersion binds, as it does a large adsorbed molecule, far too high. The methods' agreement is therefore also counted without it."], "members": [{"member": "at neighbouring atoms of two dimers in one row (bare Ge and bare Ge)", "r²SCAN+rVV10": 0.05, "HSE06-D3(BJ)": -0.1, "rev-vdW-DF2": -0.07, "RPBE": 0.78}, {"member": "at the two atoms of one dimer (bare Ge and bare Ge)", "r²SCAN+rVV10": 0.05, "HSE06-D3(BJ)": -0.21, "rev-vdW-DF2": 0.07, "RPBE": 1.0, "ωB97M-V": -0.03}], "agreement": {"margin": 0.03, "all methods but RPBE": {"on_each_member's_sign": {"agree": 0, "disagree": 2}, "on_each_pair's_order": {"agree": 0, "disagree": 1}}, "all methods": {"on_each_member's_sign": {"agree": 0, "disagree": 2}, "on_each_pair's_order": {"agree": 0, "disagree": 1}}, "HSE06-D3(BJ) against r²SCAN+rVV10": {"on_each_member's_sign": {"agree": 0, "disagree": 2}, "on_each_pair's_order": {"agree": 0, "disagree": 0, "too_close_to_tell": 1}, "mean_difference": -0.205, "mean_absolute_difference_as_percent_of_the_mean_size": 410.0, "mean_absolute_difference_in_changes_between_members_as_percent_of_their_mean_size": null}, "rev-vdW-DF2 against r²SCAN+rVV10": {"on_each_member's_sign": {"agree": 1, "disagree": 1}, "on_each_pair's_order": {"agree": 0, "disagree": 0, "too_close_to_tell": 1}, "mean_difference": -0.05, "mean_absolute_difference_as_percent_of_the_mean_size": 140.0, "mean_absolute_difference_in_changes_between_members_as_percent_of_their_mean_size": null}, "RPBE against r²SCAN+rVV10": {"on_each_member's_sign": {"agree": 2, "disagree": 0}, "on_each_pair's_order": {"agree": 0, "disagree": 0, "too_close_to_tell": 1}, "mean_difference": 0.84, "mean_absolute_difference_as_percent_of_the_mean_size": 1680.0, "mean_absolute_difference_in_changes_between_members_as_percent_of_their_mean_size": null}}}, {"quantity": "the adsorption energy, in eV", "methods_and_checks": ["Plane-wave PAW DFT on slabs in the DFT code, with no zero-point terms. A learned potential proposed the structures, r²SCAN+rVV10 converged them, and any other method is a single point on those. This sort of step missed our check against measurements. Against 3 measured activation energies of hydrides' and HCl's sticking on Si(001) and Ge(001), with zero-point terms added and the lowest of our mechanisms for each, r²SCAN+rVV10 was off by 0.33 eV on average (98% of their mean size), and too low in each. On the same structures the error was 0.26 eV (77%) in HSE06-D3(BJ), 0.21 eV (62%) in rev-vdW-DF2, 0.19 eV (57%) in RPBE. An apparent activation energy of sticking is only a rough measure of the saddle's energy from the gas. RPBE has no dispersion term, so can put a state that dispersion binds, as it does a large adsorbed molecule, far too high. The methods' agreement is therefore also counted without it."], "members": [{"member": "at neighbouring atoms of two dimers in one row (bare Ge and bare Ge)", "r²SCAN+rVV10": -0.47, "HSE06-D3(BJ)": -0.68, "rev-vdW-DF2": -0.62, "RPBE": 0.13}, {"member": "at the two atoms of one dimer (bare Ge and bare Ge)", "r²SCAN+rVV10": -0.5, "HSE06-D3(BJ)": -0.66, "rev-vdW-DF2": -0.47, "RPBE": 0.13, "ωB97M-V": -0.58}], "agreement": {"margin": 0.03, "all methods but RPBE": {"on_each_member's_sign": {"agree": 2, "disagree": 0}, "on_each_pair's_order": {"agree": 0, "disagree": 0, "too_close_to_tell": 1}}, "all methods": {"on_each_member's_sign": {"agree": 0, "disagree": 2}, "on_each_pair's_order": {"agree": 0, "disagree": 0, "too_close_to_tell": 1}}, "HSE06-D3(BJ) against r²SCAN+rVV10": {"on_each_member's_sign": {"agree": 2, "disagree": 0}, "on_each_pair's_order": {"agree": 0, "disagree": 0, "too_close_to_tell": 1}, "mean_difference": -0.185, "mean_absolute_difference_as_percent_of_the_mean_size": 38.1, "mean_absolute_difference_in_changes_between_members_as_percent_of_their_mean_size": 166.7}, "rev-vdW-DF2 against r²SCAN+rVV10": {"on_each_member's_sign": {"agree": 2, "disagree": 0}, "on_each_pair's_order": {"agree": 0, "disagree": 0, "too_close_to_tell": 1}, "mean_difference": -0.06, "mean_absolute_difference_as_percent_of_the_mean_size": 18.6, "mean_absolute_difference_in_changes_between_members_as_percent_of_their_mean_size": 600.0}, "RPBE against r²SCAN+rVV10": {"on_each_member's_sign": {"agree": 0, "disagree": 2}, "on_each_pair's_order": {"agree": 0, "disagree": 0, "too_close_to_tell": 1}, "mean_difference": 0.615, "mean_absolute_difference_as_percent_of_the_mean_size": 126.8, "mean_absolute_difference_in_changes_between_members_as_percent_of_their_mean_size": 100.0}}}, {"quantity": "the reaction energy, in eV", "methods_and_checks": ["Plane-wave PAW DFT on slabs in the DFT code, with no zero-point terms. A learned potential proposed the structures, r²SCAN+rVV10 converged them, and any other method is a single point on those. This sort of step missed our check against measurements. Against 3 measured activation energies of hydrides' and HCl's sticking on Si(001) and Ge(001), with zero-point terms added and the lowest of our mechanisms for each, r²SCAN+rVV10 was off by 0.33 eV on average (98% of their mean size), and too low in each. On the same structures the error was 0.26 eV (77%) in HSE06-D3(BJ), 0.21 eV (62%) in rev-vdW-DF2, 0.19 eV (57%) in RPBE. An apparent activation energy of sticking is only a rough measure of the saddle's energy from the gas. RPBE has no dispersion term, so can put a state that dispersion binds, as it does a large adsorbed molecule, far too high. The methods' agreement is therefore also counted without it."], "members": [{"member": "at neighbouring atoms of two dimers in one row (bare Ge and bare Ge)", "r²SCAN+rVV10": -2.41, "HSE06-D3(BJ)": -2.68, "rev-vdW-DF2": -2.3, "RPBE": -1.64}, {"member": "at the two atoms of one dimer (bare Ge and bare Ge)", "r²SCAN+rVV10": -2.24, "HSE06-D3(BJ)": -2.45, "rev-vdW-DF2": -1.95, "RPBE": -1.32, "ωB97M-V": -2.38}], "agreement": {"margin": 0.03, "all methods but RPBE": {"on_each_member's_sign": {"agree": 2, "disagree": 0}, "on_each_pair's_order": {"agree": 1, "disagree": 0}}, "all methods": {"on_each_member's_sign": {"agree": 2, "disagree": 0}, "on_each_pair's_order": {"agree": 1, "disagree": 0}}, "HSE06-D3(BJ) against r²SCAN+rVV10": {"on_each_member's_sign": {"agree": 2, "disagree": 0}, "on_each_pair's_order": {"agree": 1, "disagree": 0}, "mean_difference": -0.24, "mean_absolute_difference_as_percent_of_the_mean_size": 10.3, "mean_absolute_difference_in_changes_between_members_as_percent_of_their_mean_size": 35.3}, "rev-vdW-DF2 against r²SCAN+rVV10": {"on_each_member's_sign": {"agree": 2, "disagree": 0}, "on_each_pair's_order": {"agree": 1, "disagree": 0}, "mean_difference": 0.2, "mean_absolute_difference_as_percent_of_the_mean_size": 8.6, "mean_absolute_difference_in_changes_between_members_as_percent_of_their_mean_size": 105.9}, "RPBE against r²SCAN+rVV10": {"on_each_member's_sign": {"agree": 2, "disagree": 0}, "on_each_pair's_order": {"agree": 1, "disagree": 0}, "mean_difference": 0.845, "mean_absolute_difference_as_percent_of_the_mean_size": 36.3, "mean_absolute_difference_in_changes_between_members_as_percent_of_their_mean_size": 88.2}}}]}